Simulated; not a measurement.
{"series": "Reduction of Cr(VI) with only water's ligands, at a net charge of q, to Cr(III), with a proton for each electron", "what_changes": "the net charge q, by protons", "about": "These values are gathered from the members' own records, and the series may have further members that aren't given here. A pair of members is compared in the methods that have both. The methods disagree on it if two put it in opposite orders, each by more than any stated margin, and it's otherwise too close to tell if one is within that margin. Signs are counted likewise. A percentage is null where the mean size is within the margin. Agreement between methods doesn't show that they're right.", "quantities": [{"quantity": "standard potential against the hydrogen electrode, in V, with 12 outer waters", "methods_and_checks": ["Single points in def2-TZVPD and SMD water, with any CCSD(T) in a local approximation (DLPNO) and near its basis limit, on B3LYP-D4's structures and vibrations of the lowest forms that a learned potential proposed, at 25 °C. Any CCSD(T) has ωB97M-V's outer waters. All methods share their arrangements, which scatter by about 6 kJ/mol a solute, so small differences between members may be chance. Against 76 potentials that were measured, or follow from measured constants, ωB97M-V's values with 12 outer waters were 0.20 V off on average (34% of their mean size), with a mean error of +0.12. The other methods' average misses were: PBE0-D3(BJ) 0.19, r²SCAN-D4 0.31, CCSD(T) 0.08 (on 12). Between like-charged cases that differ only in the ion or the ligand, the 104 changes were off by 35% of their measured mean size, and 96% of the 83 of 0.2 V or more had the right sign. Within one oxidation state, the 46 changes were off by 14% of their measured mean size, and 100% of the 35 of 0.2 V or more had the right sign. The check of ωB97M-V, whose marks were 0.3 V, 50% and 85%, was passed."], "members": [{"member": "q = 0", "note": "[CrO₂(OH)₂] + 2 H₂O + 3 H⁺ + 3 e⁻ ⇌ [Cr(OH)₃(H₂O)₃]. Its record lists a doubt.", "ωB97M-V": 1.59, "PBE0-D3(BJ)": 1.4, "r²SCAN-D4": 0.9}, {"member": "q = −1", "note": "[CrO₃(OH)]⁻ + 2 H₂O + 3 H⁺ + 3 e⁻ ⇌ [Cr(OH)₄(H₂O)₂]⁻.", "ωB97M-V": 1.38, "PBE0-D3(BJ)": 1.18, "r²SCAN-D4": 0.69}], "agreement": {"margin": 0.05, "all methods": {"on_each_member's_sign": {"agree": 2, "disagree": 0}, "on_each_pair's_order": {"agree": 1, "disagree": 0}}, "PBE0-D3(BJ) against ωB97M-V": {"on_each_member's_sign": {"agree": 2, "disagree": 0}, "on_each_pair's_order": {"agree": 1, "disagree": 0}, "mean_difference": -0.195, "mean_absolute_difference_as_percent_of_the_mean_size": 13.1, "mean_absolute_difference_in_changes_between_members_as_percent_of_their_mean_size": 4.8}, "r²SCAN-D4 against ωB97M-V": {"on_each_member's_sign": {"agree": 2, "disagree": 0}, "on_each_pair's_order": {"agree": 1, "disagree": 0}, "mean_difference": -0.69, "mean_absolute_difference_as_percent_of_the_mean_size": 46.5, "mean_absolute_difference_in_changes_between_members_as_percent_of_their_mean_size": 0.0}}}, {"quantity": "standard potential against the hydrogen electrode, in V, with no outer waters", "methods_and_checks": ["Single points in def2-TZVPD and SMD water, with any CCSD(T) in a local approximation (DLPNO) and near its basis limit, on B3LYP-D4's structures and vibrations of the lowest forms that a learned potential proposed, at 25 °C. Each species' form was chosen by ωB97M-V, allowing for outer waters, and so needn't be its lowest without them, or in another method. Against 76 potentials that were measured, or follow from measured constants, ωB97M-V's values with no outer waters were 0.47 V off on average (83% of their mean size), with a mean error of +0.43. The other methods' average misses were: PBE0-D3(BJ) 0.36, r²SCAN-D4 0.27, LC-ωPBE-D3(BJ) 0.44, CCSD(T) 0.29 (on 12). Between like-charged cases that differ only in the ion or the ligand, the 104 changes were off by 29% of their measured mean size, and 99% of the 83 of 0.2 V or more had the right sign. Within one oxidation state, the 46 changes were off by 18% of their measured mean size, and 100% of the 35 of 0.2 V or more had the right sign. The check of ωB97M-V, whose marks were 0.3 V, 50% and 85%, was missed."], "members": [{"member": "q = 0", "note": "[CrO₂(OH)₂] + 2 H₂O + 3 H⁺ + 3 e⁻ ⇌ [Cr(OH)₃(H₂O)₃]. Its record lists a doubt.", "ωB97M-V": 1.33, "PBE0-D3(BJ)": 1.15, "r²SCAN-D4": 0.64, "LC-ωPBE-D3(BJ)": 1.23}, {"member": "q = −1", "note": "[CrO₃(OH)]⁻ + 2 H₂O + 3 H⁺ + 3 e⁻ ⇌ [Cr(OH)₄(H₂O)₂]⁻.", "ωB97M-V": 1.04, "PBE0-D3(BJ)": 0.84, "r²SCAN-D4": 0.34, "LC-ωPBE-D3(BJ)": 0.93}], "agreement": {"margin": 0.05, "all methods": {"on_each_member's_sign": {"agree": 2, "disagree": 0}, "on_each_pair's_order": {"agree": 1, "disagree": 0}}, "PBE0-D3(BJ) against ωB97M-V": {"on_each_member's_sign": {"agree": 2, "disagree": 0}, "on_each_pair's_order": {"agree": 1, "disagree": 0}, "mean_difference": -0.19, "mean_absolute_difference_as_percent_of_the_mean_size": 16.0, "mean_absolute_difference_in_changes_between_members_as_percent_of_their_mean_size": 6.9}, "r²SCAN-D4 against ωB97M-V": {"on_each_member's_sign": {"agree": 2, "disagree": 0}, "on_each_pair's_order": {"agree": 1, "disagree": 0}, "mean_difference": -0.695, "mean_absolute_difference_as_percent_of_the_mean_size": 58.6, "mean_absolute_difference_in_changes_between_members_as_percent_of_their_mean_size": 3.4}, "LC-ωPBE-D3(BJ) against ωB97M-V": {"on_each_member's_sign": {"agree": 2, "disagree": 0}, "on_each_pair's_order": {"agree": 1, "disagree": 0}, "mean_difference": -0.105, "mean_absolute_difference_as_percent_of_the_mean_size": 8.9, "mean_absolute_difference_in_changes_between_members_as_percent_of_their_mean_size": 3.4}}}]}